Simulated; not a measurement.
{"material": "amorphous Fe₆₇Nb₂₀B₁₃", "nominal_atomic_percent": {"B": 13.0, "Fe": 67.0, "Nb": 20.0}, "how_its_cells_were_made": "The learned potential PET-OMat-S 1.0 cooled 4 melts of about 100 atoms (starting temperature 3000 to 3200 K) at 82 to 87 K/ps, with its pressure corrected to DFT's, to 45% of their starting temperature, and then to 300 K in a few ps. VASP, in r²SCAN at one k-point, with collinear spin from a ferromagnetic start, then relaxed each glass's atoms and volume at 0 K. So fast a quench leaves more disorder than a real glass has, and the composition may really crystallise or unmix.", "cell": "Number 4 of 4. One cell's values scatter about the glass's.", "atoms_in_the_cell": {"B": 13, "Fe": 69, "Nb": 21}, "structure": {"method": "A learned potential's quench, relaxed in r²SCAN by VASP.", "cubic_cell_side_angstrom": 10.803, "positions_angstrom": {"B": [[6.3, 4.77, 8.87], [10.21, 10.61, 5.75], [8.92, 7.63, 3.8], [7.89, 8.22, 5.08], [7.2, 10.4, 2.97], [5.76, 0.64, 0.12], [2.39, 8.76, 10.28], [0.08, 2.59, 7.69], [3.34, 5.08, 8.16], [2.5, 0.91, 4.89], [6.5, 2.75, 5.61], [2.61, 6.44, 7.43], [8.52, 2.22, 2.39]], "Fe": [[0.89, 1.63, 9.82], [6.1, 9.85, 4.81], [9.02, 0.18, 2.15], [2.76, 0.83, 2.58], [10.7, 6.45, 3.4], [3.45, 9.84, 4.25], [0.69, 1.51, 5.83], [6.55, 7.81, 0.82], [2.91, 2.96, 5.46], [10.54, 6.11, 0.46], [4.42, 4.62, 1.18], [6.46, 6.98, 9.18], [1.83, 5.14, 3.73], [1.59, 9.89, 6.2], [1.7, 3.95, 7.65], [7.21, 5.27, 7.11], [4.63, 5.33, 9.69], [7.27, 0.57, 8.92], [9.54, 4.26, 7.64], [8.15, 10.02, 6.6], [7.47, 6.1, 4.39], [4.93, 0.97, 8.7], [3.24, 5.34, 5.75], [3.76, 3.91, 3.33], [4.5, 2.11, 1.53], [0.18, 8.06, 10.01], [2.08, 6.2, 9.7], [9.31, 2.28, 9.2], [1.62, 8.2, 3.75], [8.1, 1.55, 0.28], [4.98, 6.2, 7.27], [2.15, 5.35, 1.22], [6.58, 5.41, 0.36], [7.44, 7.62, 6.91], [8.08, 3.99, 5.41], [2.24, 2.98, 1.39], [1.43, 2.52, 3.63], [3.38, 9.83, 8.37], [10.4, 8.57, 4.96], [1.21, 10.17, 9.16], [0.42, 6.07, 7.88], [6.63, 1.3, 1.99], [7.51, 1.38, 4.21], [3.96, 7.6, 8.88], [8.74, 3.75, 0.88], [7.77, 8.97, 9.1], [10.47, 0.48, 7.8], [8.28, 4.73, 9.6], [5.62, 7.36, 5.19], [9.03, 6.65, 8.57], [0.19, 4.37, 2.1], [0.91, 10.14, 0.83], [8.65, 7.59, 10.7], [6.29, 0.92, 6.58], [7.06, 8.34, 3.1], [9.19, 3.95, 3.41], [5.46, 4.67, 5.04], [1.43, 7.58, 1.26], [8.74, 10.0, 4.25], [9.88, 1.7, 4.02], [5.76, 6.13, 2.68], [1.31, 6.97, 5.75], [3.48, 8.14, 6.2], [2.87, 9.27, 1.77], [7.38, 10.0, 0.65], [1.76, 8.14, 8.09], [4.05, 0.18, 6.3], [7.21, 2.94, 8.0], [5.34, 9.53, 10.08]], "Nb": [[10.78, 1.79, 1.38], [5.65, 9.2, 7.5], [4.81, 1.62, 4.28], [9.88, 8.61, 1.91], [9.61, 10.45, 10.14], [2.34, 1.39, 7.75], [6.03, 2.92, 10.36], [9.46, 6.33, 5.89], [4.14, 7.27, 0.58], [3.67, 6.96, 3.48], [0.73, 10.55, 3.65], [0.2, 3.97, 5.49], [5.1, 10.04, 2.1], [8.83, 1.8, 6.48], [3.2, 3.37, 9.87], [8.42, 6.05, 2.04], [0.26, 4.07, 9.96], [10.2, 8.72, 7.5], [6.6, 3.69, 2.82], [3.24, 0.48, 10.69], [4.78, 3.32, 7.3]]}}, "density": {"method": "The volume that VASP's r²SCAN gave after the learned potential's quench.", "known_error": "Against 31 measured amorphous metals it was 3% high on average, and its root-mean-square error in a change was 9%.", "g_per_cm3": 7.83}}